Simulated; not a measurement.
{"formula": "C16H12N4O4Zn", "space_group": "C2/c", "property": "effective masses", "method": {"name": "r²SCAN+rVV10 without spin–orbit coupling or phonons, as the bare bands' conductivity masses, averaged over each edge's carriers at 300 K", "program": "The DFT code and BoltzTraP2 26.3.1"}, "notes": ["A carrier's mass is the harmonic mean over directions.", "The distance to the next band is the least at one k-point, among the states within 0.1 eV of the edge.", "A density-of-states mass gives the effective density of states at 300 K, and can lie under the conductivity mass where a band isn't parabolic.", "Coordinates of k are in the reciprocal axes of the conventional cell.", "The remaining notes are on the crystal's structure and ground state.", "The gap in r²SCAN+rVV10 is typically 20 to 30% too narrow, by our tests."], "caution": "Some of these results are doubtful; see the notes after them.", "structure": {"cell": {"a": 13.107, "b": 19.012, "c": 7.08, "beta": 123.94}, "sites": [["Zn", "4e", 0, 0.1933, 0.25], ["C", "8f", 0.0109, 0.4266, 0.0145], ["C", "8f", 0.0702, 0.08, 0.5952], ["C", "8f", 0.1047, 0.4574, 0.6088], ["C", "8f", 0.1144, 0.4696, 0.1215], ["C", "8f", 0.1516, 0.2215, 0.1113], ["C", "8f", 0.1646, 0.0368, 0.7425], ["C", "8f", 0.2056, 0.2629, 0.0091], ["C", "8f", 0.2312, 0.1172, 0.6106], ["O", "8f", 0.0784, 0.256, 0.1458], ["O", "8f", 0.1773, 0.1585, 0.159], ["N", "8f", 0.1126, 0.1295, 0.5126], ["N", "8f", 0.2333, 0.4388, 0.2478], ["H", "8f", 0.0244, 0.0802, 0.9578], ["H", "8f", 0.0205, 0.3698, 0.0251], ["H", "8f", 0.1693, -0.0081, 0.8397], ["H", "8f", 0.1861, 0.4245, 0.6995], ["H", "8f", 0.1712, 0.3157, 0.9495], ["H", "8f", 0.2076, 0.3541, 0.4175]], "relaxed_in": "r²SCAN+rVV10", "starting_structure": "a measured one from the Crystallography Open Database"}, "values": {"electron_mass_mₑ": 13, "electron_masses_by_direction_mₑ": {"at 13° from a": 6.9, "at 13° from the normal to the ab plane": 22, "along b": 24}, "electron_density_of_states_mass_mₑ": 11, "effective_density_of_conduction_states_at_300_K_per_cm3": 8.8e+20, "conduction_bottom_at": "zone-boundary point k = (0, 1, 0)", "distance_to_the_next_conduction_band_eV": 0.0, "hole_mass_mₑ": 5.0, "hole_masses_by_direction_mₑ": {"at 9° from the normal to the bc plane": 2.2, "at 9° from c": 8.5, "along b": 26}, "hole_density_of_states_mass_mₑ": 6.2, "effective_density_of_valence_states_at_300_K_per_cm3": 3.9e+20, "valence_top_at": "near k = (0.3, 0.17, 0.09)", "distance_to_the_next_valence_band_eV": 0.0}, "ground_state": {"method": "r²SCAN+rVV10", "program": "dft", "energy_above_hull_meV_per_atom": 222, "magnetic_order": "none"}, "notes_on_the_results": {"notes": ["HSE06 puts the valence top at zone-boundary point k = (0.5, 0.5, 0), so the holes' masses may differ from these.", "The remaining notes are on the crystal's structure and ground state.", "Its volume ends 5% smaller than in the measured structure from which it began."], "on_the_method": {"known_error": "We have no test on bands as narrow as its electrons' and holes', whose masses depend strongly on the functional, and whose real carriers often hop as small polarons."}}, "run_times": {"this_property": ["r²SCAN+rVV10 single point with band energies, 6 runs (74 atoms, 16 k-points): from 10 s (bands at 2 k-points) to 2.9 min (bands at 320 k-points) on 16 vCPUs (AMD EPYC), summing to 7.7 min.", "BoltzTraP2, band interpolation and Boltzmann transport (74 atoms, 11 bands, 371 irreducible k-points): 5 s on 4 vCPUs (Intel Xeon).", "Together these used 2.0 vCPU-hours."]}}